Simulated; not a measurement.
{"formula": "La2AgF8", "space_group": "C2/m", "property": "band gap", "method": {"name": "HSE06, without phonons or spin–orbit coupling", "program": "dft", "known_error": "We have no test on such magnets, and in our tests on 44 magnetic insulators of 3d metals HSE06 missed the measured gap by 0.7 eV on average."}, "notes": ["Whether the gap is direct is judged in the zone of the magnetic cell, which is twice as large as the crystal's primitive cell and folds its bands.", "The remaining notes are on the crystal's structure and ground state.", "r²SCAN can choose the wrong magnetic order, or give one to a crystal that really has none."], "values": {"band_gap_eV": 3.06, "gap_type": "indirect", "least_direct_gap_eV": 3.18, "sizes_of_the_largest_moments_within_atomic_spheres_μB": {"Ag": 0.62}}, "structure": {"cell": {"a": 7.556, "b": 11.326, "c": 4.42, "beta": 105.64}, "sites": [["Ag", "2a", 0, 0, 0], ["La", "4g", 0, 0.3295, 0], ["F", "4h", 0, 0.2596, 0.5], ["F", "4i", 0.3725, 0, 0.7184], ["F", "8j", 0.1872, 0.1393, 0.0702]], "relaxed_in": "r²SCAN", "starting_structure": "a calculated one from the Alexandria database"}, "ground_state": {"method": "r²SCAN", "program": "dft", "energy_above_hull_meV_per_atom": 113, "band_gap_eV": 1.31, "magnetic_order": "antiferromagnetic"}, "run_times": {"this_property": ["HSE06 single point with band energies (22 atoms, 24 k-points, bands at 6 k-points, spin-polarised): 57 s on 16 vCPUs (AMD EPYC)."]}}